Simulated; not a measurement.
{"formula": "MgSn2Te3", "space_group": "Fddd", "property": "relaxed structure and formation energy", "method": {"name": "r²SCAN+rVV10", "program": "our DFT code"}, "notes": ["A learned potential took the relaxation's first steps, and DFT finished it. No distortion of lower symmetry was looked for, except any that an order of spins or orbitals brings, so the crystal may be unstable against one.", "The values with spin–orbit coupling rest on a further run, with no atom moved. All the others leave it out. In our tests on six compounds, our DFT code and VASP differed by 0.01 eV per atom on average in the coupling's effect on the formation energy.", "The hull is built from a list of measured and predicted phases of these elements, in the same method. Most of those were relaxed by a learned potential and then loosely by DFT, which in a few left the potential's cell as it was.", "A label such as Sn1 counts that element's sites, in the structure's order.", "The formation energy is relative to hcp Mg, grey Sn and trigonal Te.", "Our list of phases has no other structure of this formula, so none was compared.", "Without spin–orbit coupling, a narrow gap in r²SCAN+rVV10 of a compound of Sb, Te, Hg or Tl can be too wide as well as too narrow."], "caution": "Some of these results are doubtful; see the notes after them.", "structure": {"origin_choice": 2, "cell": {"a": 8.781, "b": 12.455, "c": 26.364}, "sites": [["Mg", "16g", 0.125, 0.125, 0.0416], ["Sn", "16g", 0.125, 0.125, 0.3751], ["Sn", "16g", 0.125, 0.125, 0.5424], ["Te", "16e", 0.3576, 0.125, 0.125], ["Te", "32h", 0.1172, 0.368, 0.2115]], "relaxed_in": "r²SCAN+rVV10", "before_relaxation": {"source": "a calculated one from the Alexandria database", "space_group": "Fddd", "origin_choice": 2, "cell": {"a": 8.86, "b": 12.574, "c": 26.637}, "sites": [["Mg", "16g", 0.125, 0.125, 0.0413], ["Sn", "16g", 0.125, 0.125, 0.3753], ["Sn", "16g", 0.125, 0.125, 0.5427], ["Te", "16e", 0.3561, 0.125, 0.125], ["Te", "32h", 0.117, 0.3679, 0.2116]]}}, "values": {"formation_energy_eV_per_atom": -0.494, "energy_above_hull_meV_per_atom": 38, "cohesive_energy_eV_per_atom": 3.2, "band_gap_eV": 0.55, "gap_is_direct": false, "least_direct_gap_eV": 0.69, "density_g_per_cm3": 5.94, "volume_Å3_per_atom": 30.04, "magnetic_order": "none", "formation_energy_with_spin_orbit_eV_per_atom": -0.482, "band_gap_with_spin_orbit_eV": 0.51, "least_direct_gap_with_spin_orbit_eV": 0.65, "dimensions_of_bonding": 3, "is_polar": false, "nearest_neighbours_Å": {"Mg–Te": 3.0, "Sn–Te": 3.11}, "neighbours": {"Mg": "6 Te (4 at 3.00 and 2 at 3.03 Å) [MgTe₆ octahedron, angles 86 to 92°]", "Sn1": "6 Te (4 at 3.12 and 2 at 3.21 Å) [SnTe₆ octahedron, angles 86 to 94°]", "Sn2": "6 Te (2 at 3.11 and 4 at 3.20 Å) [SnTe₆ octahedron, angles 86 to 94°]", "Te1": "2 Mg at 3.00 Å and 4 Sn (2 at 3.12 and 2 at 3.20 Å)", "Te2": "2 Mg at 3.00 and 3.03 Å and 4 Sn at 3.11 to 3.21 Å"}, "lowest_mixture_of_other_formulas": [{"formula": "SnTe", "space_group": "Fm-3m", "share_of_atoms": 0.667, "formation_energy_eV_per_atom": -0.283, "structure_is_from": "the Materials Project"}, {"formula": "MgTe", "space_group": "P6_3mc", "share_of_atoms": 0.333, "formation_energy_eV_per_atom": -1.029, "structure_is_from": "the Materials Project"}], "energy_above_that_mixture_meV_per_atom": 38}, "notes_on_the_results": {"notes": ["With a gap as narrow as this crystal's, r²SCAN+rVV10 can put the wrong valley lowest, as it does in Ge.", "Through its 6 Te, Mg shares edges with 3 Mg and 9 Sn, and corners with 6 Sn. Through its 6 Te, Sn1 shares edges with 5 Mg and 7 Sn, and corners with 2 Mg and 4 Sn (Sn–Te–Sn 174 to 175°). Through its 6 Te, Sn2 shares edges with 4 Mg and 8 Sn, and corners with 4 Mg and 2 Sn (Sn–Te–Sn 175°).", "No moments survive from a start with parallel spins.", "The band gap is indirect, from a point near k = (0.63, 0.24, 0) to a point near k = (0, 0.5, 0). The least direct gap lies at a point near k = (0.31, 0.5, 1). Here k is in the reciprocal axes of the conventional cell."], "on_the_method": {"known_error": "On compounds with a large volume per atom in our tests, it missed measured formation enthalpies by 0.06 eV per atom and volumes by 1.7% on average. Its competing phases and elements may have used any of our builds. Put on one zero, their energies agreed within 0.13 meV per atom in nine of ten, but about one magnetic run in fifty ended in another state."}}, "run_times": {"relaxation_and_ground_state": ["The learned potential PET-MAD, first guess at the structure, which DFT may not use (24 atoms): 9 s on 4 vCPUs (AMD EPYC).", "Our DFT code, r²SCAN+rVV10 single point, 2 runs (24 atoms): 9 s (15 k-points, spin-polarised) and 13 s (48 k-points) on 16 vCPUs (AMD EPYC).", "Our DFT code, r²SCAN+rVV10 single point (24 atoms, 25 k-points): 21 s on 4 vCPUs (AMD EPYC).", "Our DFT code, r²SCAN+rVV10 relaxation (24 atoms, 32 k-points, 5 steps): 18 s on 16 vCPUs (AMD EPYC).", "Our DFT code, r²SCAN+rVV10 single point with band energies, 3 runs (24 atoms, 32 k-points): from 22 s (bands at 46 k-points) to 36 s (bands at 26 k-points) on 16 vCPUs (AMD EPYC), summing to 90 s.", "Our DFT code, r²SCAN+rVV10+SOC single point with band energies (24 atoms, 25 k-points, bands at 10 k-points): 37 s on 16 vCPUs (AMD EPYC).", "Together these used 47 vCPU-minutes."]}}